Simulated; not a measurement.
{"material": "amorphous Ho₀.₈Ta₀.₂O₁.₇ on Si", "family": "amorphous insulators on silicon, germanium and other cubic channels", "design": {"channel": "Si", "host": "Ho", "guest": "Ta", "share": 0.2, "nitrogen": 0}, "what": "one periodic stack of amorphous Ho₀.₈Ta₀.₂O₁.₇ and Si(001), with two interfaces", "formula": "Ho32Ta8O84Si88", "method": "A stack is periodic, with two abrupt interfaces on Si(001), and has no native oxide, interlayer, hydrogen or fixed charge. The insulator has just enough extra anions to take the electrons of the faces' cut bonds. The insulator was melted and quenched between the faces by the learned potential PET-MAD, with every mass set to 25 u, under restraints that keep the channel whole, its back bonds free of anions, the anions apart and the film unpolarised. Then r²SCAN relaxed it for up to about eight steps at one k-point, with the channel's inner planes held, and lined up the two sides by the potentials at their atoms. The insulator's edges are medians over 6 cells of the glass alone, which PET-MAD quenched and r²SCAN relaxed. They are from PBE0 with 1/ε∞ of exact exchange, in one snapshot of PET-MAD's zero-point and 300 K vibrations. The channel's edges are HSE06's at r²SCAN's lattice, with the valence edge raised as spin–orbit coupling raises r²SCAN's. The code is our DFT code, but for the channel's lattice and spin–orbit shift and the glass's ε∞, which are VASP's.", "check_against_measurements": {"summary": "This method failed its check, against internal photoemission from one group on 12 channels and photoemission from seven groups on silicon. Between channels, a change in the insulator's conduction edge over the channel's valence edge was 0.68 eV off (root mean square), where 0.5 was allowed and predicting no change gives 0.70. A change of insulator was 0.69 eV off for electrons, against 0.64, and 0.87 for holes, against 0.92. Without silica, both were about twice as far off as predicting no change. Against internal photoemission, the conduction edges of insulators other than silica lay 0.5 eV too low on silicon, on average, and 0.5 eV too high on germanium. Barriers for holes were 0.7 eV too high on average, and Al₂O₃'s and HfO₂'s on silicon 0.9 to 2.3 eV too high. Nine of the alloy channels weren't compared, SiGe among them. The channel's gap, which the barrier for electrons subtracts, is unchecked, as are the density, the permittivity and the bonds.", "properties": {}}, "known_limit": "Where our DFT code holds a lanthanide's 4f shell in the core, it uses pslibrary's PAW files with an added f projector. That projector was set by agreement with VASP, so a repeat in VASP isn't wholly independent.", "caveats": ["The potential feels no long-range field, and it sets where the ions near the interface end up, and so the interface's dipole. Melting eight pairs again in r²SCAN moved their mean barriers by up to 0.7 eV, and the standard errors leave that out.", "A stack has a gap if r²SCAN gives it over 0.3 eV at its one k-point. The others are averaged in, and the mean is unsound if they are the majority.", "The learned potential treated Ho as Y. DFT has Ho with its 4f shell in the core, so the edges leave out any 4f levels.", "By our own rule, a cell is partly crystallised if its cations' strongest Bragg peak is over half a perfect crystal's. Glassy ones have 0.15 to 0.4 of it, and some lie between.", "The hybrid's gaps of these glasses can miss those of real films by about 2 eV either way. Silica's is 9.9 eV against a measured 8.9 (Afanas'ev and Stesmans, 2000)."], "this_stack": {"electron_barrier_ev": 1.784, "hole_barrier_ev": 2.962, "r2scan_gap_at_one_k_point_ev": 1.226}, "mean_of_all_stacks": {"electron_barrier_ev": 1.633, "hole_barrier_ev": 3.113, "percent_with_a_gap": 90.0}, "partly_crystallised": false, "strongest_bragg_peak_of_the_cations": 0.416, "mean_atom_of_the_channel_faces": {"bonds_to_insulator_anions": 2.0, "bonds_to_insulator_cations": 0.0, "bonds_along_the_face": 0.0, "share_with_under_four_bonds": 0.0}, "largest_force_left_ev_angstrom": 0.059, "quench_ps": 13.8, "structure_from_learned_potential": {"lattice_angstrom": [[10.88, 0.0, 0.0], [0.0, 10.88, 0.0], [0.0, 0.0, 30.777]], "sites_fractional": [["Si", 0.9754, 0.9873, 0.4498], ["Si", 0.2667, 0.2801, 0.434], ["Si", 0.0217, 0.5281, 0.4413], ["Si", 0.2426, 0.7221, 0.4464], ["Si", 0.5137, 0.0377, 0.4485], ["Si", 0.7294, 0.2389, 0.4397], ["Si", 0.4844, 0.4733, 0.4423], ["Si", 0.7778, 0.7635, 0.4399], ["Si", 0.1229, 0.3872, 0.3941], ["Si", 0.3776, 0.1282, 0.3972], ["Si", 0.1298, 0.8785, 0.4062], ["Si", 0.377, 0.6201, 0.3985], ["Si", 0.6234, 0.3751, 0.3956], ["Si", 0.8756, 0.1243, 0.3997], ["Si", 0.6195, 0.8783, 0.4045], ["Si", 0.8835, 0.6301, 0.3948], ["Si", 0.9995, 0.2494, 0.3542], ["Si", 0.2482, 0.9993, 0.3562], ["Si", 0.0095, 0.7589, 0.3543], ["Si", 0.2533, 0.5048, 0.3515], ["Si", 0.5002, 0.2503, 0.3519], ["Si", 0.7473, 0.9977, 0.3558], ["Si", 0.5021, 0.7518, 0.3561], ["Si", 0.7516, 0.5027, 0.3537], ["Si", 0.125, 0.125, 0.3093], ["Si", 0.375, 0.375, 0.3093], ["Si", 0.125, 0.625, 0.3093], ["Si", 0.375, 0.875, 0.3093], ["Si", 0.625, 0.125, 0.3093], ["Si", 0.875, 0.375, 0.3093], ["Si", 0.625, 0.625, 0.3093], ["Si", 0.875, 0.875, 0.3093], ["Si", 0.0, 0.0, 0.2651], ["Si", 0.25, 0.25, 0.2651], ["Si", 0.0, 0.5, 0.2651], ["Si", 0.25, 0.75, 0.2651], ["Si", 0.5, 0.0, 0.2651], ["Si", 0.75, 0.25, 0.2651], ["Si", 0.5, 0.5, 0.2651], ["Si", 0.75, 0.75, 0.2651], ["Si", 0.125, 0.375, 0.2209], ["Si", 0.375, 0.125, 0.2209], ["Si", 0.125, 0.875, 0.2209], ["Si", 0.375, 0.625, 0.2209], ["Si", 0.625, 0.375, 0.2209], ["Si", 0.875, 0.125, 0.2209], ["Si", 0.625, 0.875, 0.2209], ["Si", 0.875, 0.625, 0.2209], ["Si", 0.0, 0.25, 0.1767], ["Si", 0.25, 0.0, 0.1767], ["Si", 0.0, 0.75, 0.1767], ["Si", 0.25, 0.5, 0.1767], ["Si", 0.5, 0.25, 0.1767], ["Si", 0.75, 0.0, 0.1767], ["Si", 0.5, 0.75, 0.1767], ["Si", 0.75, 0.5, 0.1767], ["Si", 0.125, 0.125, 0.1326], ["Si", 0.375, 0.375, 0.1326], ["Si", 0.125, 0.625, 0.1326], ["Si", 0.375, 0.875, 0.1326], ["Si", 0.625, 0.125, 0.1326], ["Si", 0.875, 0.375, 0.1326], ["Si", 0.625, 0.625, 0.1326], ["Si", 0.875, 0.875, 0.1326], ["Si", 0.9987, 0.0002, 0.0892], ["Si", 0.2519, 0.2485, 0.0892], ["Si", 0.9974, 0.5016, 0.0861], ["Si", 0.2491, 0.7492, 0.0867], ["Si", 0.4976, 0.001, 0.0861], ["Si", 0.7466, 0.2533, 0.0874], ["Si", 0.4984, 0.501, 0.0875], ["Si", 0.7479, 0.7503, 0.0857], ["Si", 0.1315, 0.3749, 0.0452], ["Si", 0.3676, 0.1236, 0.0418], ["Si", 0.1207, 0.8751, 0.0439], ["Si", 0.372, 0.622, 0.0414], ["Si", 0.6202, 0.3754, 0.0416], ["Si", 0.8735, 0.1264, 0.0455], ["Si", 0.6227, 0.8802, 0.0399], ["Si", 0.8683, 0.6201, 0.0389], ["Si", 0.0183, 0.2348, 0.004], ["Si", 0.216, 0.0212, 0.9982], ["Si", 0.976, 0.7726, 0.9994], ["Si", 0.269, 0.4734, 0.9967], ["Si", 0.4807, 0.2619, 0.9982], ["Si", 0.7735, 0.9894, 0.9974], ["Si", 0.5104, 0.7349, 0.9979], ["Si", 0.7159, 0.5163, 0.9928], ["O", 0.6247, 0.9159, 0.8284], ["O", 0.8737, 0.8796, 0.9884], ["O", 0.4707, 0.2329, 0.5801], ["O", 0.1269, 0.6273, 0.4554], ["Ta", 0.5217, 0.3957, 0.6], ["O", 0.4743, 0.4756, 0.8897], ["Ho", 0.4431, 0.6451, 0.5341], ["Ho", 0.611, 0.716, 0.6165], ["O", 0.4387, 0.7188, 0.8572], ["O", 0.2647, 0.8791, 0.8259], ["O", 0.7038, 0.6603, 0.7646], ["O", 0.6283, 0.1348, 0.4537], ["O", 0.9975, 0.9346, 0.8951], ["O", 0.9451, 0.7837, 0.8318], ["Ho", 0.1139, 0.3283, 0.719], ["O", 0.1812, 0.2707, 0.8971], ["Ho", 0.3134, 0.2797, 0.5341], ["Ho", 0.3191, 0.8569, 0.6456], ["O", 0.8851, 0.3676, 0.6717], ["O", 0.6776, 0.3224, 0.8066], ["O", 0.0037, 0.053, 0.4971], ["O", 0.1846, 0.8578, 0.7148], ["O", 0.2122, 0.1232, 0.8062], ["Ho", 0.3197, 0.8421, 0.9046], ["Ta", 0.6896, 0.4973, 0.7927], ["O", 0.8611, 0.4797, 0.7782], ["O", 0.7744, 0.1489, 0.8689], ["Ho", 0.3886, 0.3021, 0.9047], ["Ho", 0.5104, 0.629, 0.7255], ["Ta", 0.1641, 0.2712, 0.8346], ["O", 0.1904, 0.2383, 0.4768], ["O", 0.3714, 0.0393, 0.6834], ["O", 0.409, 0.6851, 0.6055], ["Ho", 0.2556, 0.5505, 0.6348], ["O", 0.3762, 0.3686, 0.4589], ["O", 0.6605, 0.3203, 0.6293], ["Ho", 0.5015, 0.9791, 0.5637], ["O", 0.0847, 0.1319, 0.7116], ["O", 0.7852, 0.3067, 0.4818], ["Ho", 0.587, 0.6431, 0.9036], ["Ta", 0.992, 0.6966, 0.6037], ["O", 0.2019, 0.3369, 0.6502], ["O", 0.8229, 0.2142, 0.7378], ["O", 0.7446, 0.1153, 0.6655], ["O", 0.2642, 0.9643, 0.9538], ["O", 0.1536, 0.7443, 0.6242], ["O", 0.0605, 0.5335, 0.5972], ["O", 0.2129, 0.6236, 0.7809], ["Ho", 0.8729, 0.2339, 0.809], ["O", 0.6949, 0.5423, 0.8508], ["O", 0.9635, 0.6046, 0.8826], ["O", 0.3737, 0.3664, 0.9811], ["O", 0.8749, 0.331, 0.5611], ["Ta", 0.7285, 0.292, 0.6939], ["O", 0.9219, 0.0042, 0.7814], ["Ho", 0.7922, 0.8414, 0.5348], ["O", 0.5347, 0.8995, 0.6361], ["Ta", 0.1611, 0.685, 0.7274], ["Ta", 0.4477, 0.8905, 0.8148], ["O", 0.5313, 0.2142, 0.8639], ["O", 0.868, 0.879, 0.4618], ["O", 0.756, 0.6868, 0.4845], ["Ho", 0.0712, 0.9642, 0.8278], ["O", 0.0584, 0.336, 0.7889], ["O", 0.7535, 0.0497, 0.9496], ["O", 0.6126, 0.5231, 0.5725], ["Ho", 0.3534, 0.5415, 0.8321], ["O", 0.5622, 0.2168, 0.7114], ["O", 0.37, 0.4527, 0.564], ["O", 0.1583, 0.4726, 0.8509], ["O", 0.4415, 0.436, 0.6509], ["O", 0.5471, 0.5231, 0.4864], ["O", 0.2913, 0.9792, 0.5869], ["O", 0.5836, 0.7955, 0.5479], ["O", 0.4377, 0.9675, 0.8766], ["O", 0.9911, 0.6904, 0.7465], ["O", 0.2041, 0.5153, 0.9525], ["O", 0.4677, 0.7903, 0.7652], ["O", 0.5036, 0.4963, 0.7821], ["Ho", 0.014, 0.5732, 0.8131], ["O", 0.3356, 0.3281, 0.829], ["Ho", 0.8354, 0.5891, 0.7074], ["O", 0.1197, 0.5387, 0.695], ["O", 0.9655, 0.471, 0.4858], ["Ho", 0.9032, 0.0427, 0.711], ["Ho", 0.7774, 0.5037, 0.5232], ["O", 0.6808, 0.4388, 0.7224], ["Ho", 0.7779, 0.8487, 0.789], ["O", 0.7544, 0.7757, 0.9021], ["Ho", 0.0466, 0.442, 0.9138], ["Ho", 0.933, 0.1326, 0.9119], ["Ho", 0.6986, 0.3494, 0.8847], ["Ho", 0.7792, 0.1646, 0.5962], ["O", 0.3164, 0.7397, 0.4912], ["O", 0.6156, 0.6304, 0.9826], ["O", 0.0234, 0.1509, 0.8489], ["Ho", 0.5823, 0.0077, 0.6972], ["O", 0.9685, 0.1206, 0.6104], ["O", 0.7309, 0.4706, 0.943], ["O", 0.4533, 0.0242, 0.4959], ["O", 0.7061, 0.0161, 0.5592], ["O", 0.5275, 0.212, 0.951], ["O", 0.6538, 0.6477, 0.6779], ["Ta", 0.9219, 0.7703, 0.8961], ["Ho", 0.4834, 0.2412, 0.7912], ["Ho", 0.376, 0.2411, 0.6734], ["O", 0.9807, 0.8501, 0.5684], ["O", 0.1068, 0.1217, 0.9844], ["Ho", 0.2498, 0.0427, 0.741], ["O", 0.4462, 0.0379, 0.7779], ["O", 0.0157, 0.7314, 0.9504], ["Ho", 0.0238, 0.3315, 0.6131], ["O", 0.8313, 0.661, 0.5693], ["O", 0.3029, 0.2608, 0.7355], ["O", 0.4645, 0.769, 0.9487], ["O", 0.1325, 0.2389, 0.5577], ["O", 0.7398, 0.9204, 0.7255], ["Ho", 0.6154, 0.0471, 0.8923], ["O", 0.906, 0.7098, 0.6543], ["Ho", 0.0971, 0.0213, 0.5694], ["O", 0.8995, 0.3531, 0.8712], ["O", 0.9623, 0.2926, 0.9593], ["O", 0.3262, 0.6662, 0.6926], ["Ho", 0.9878, 0.2694, 0.504]]}, "structure_after_r2scan": {"lattice_angstrom": [[10.88, 0.0, 0.0], [0.0, 10.88, 0.0], [0.0, 0.0, 30.777]], "sites_fractional": [["Si", 0.9773, 0.9831, 0.4503], ["Si", 0.269, 0.2812, 0.433], ["Si", 0.0261, 0.5279, 0.442], ["Si", 0.2469, 0.7186, 0.4471], ["Si", 0.5115, 0.0464, 0.4508], ["Si", 0.7342, 0.2369, 0.4406], ["Si", 0.4892, 0.4689, 0.4415], ["Si", 0.7784, 0.7625, 0.4415], ["Si", 0.1242, 0.3881, 0.394], ["Si", 0.3785, 0.1287, 0.397], ["Si", 0.1327, 0.8759, 0.4072], ["Si", 0.3794, 0.6176, 0.3988], ["Si", 0.6286, 0.3724, 0.3955], ["Si", 0.878, 0.1211, 0.4004], ["Si", 0.6179, 0.8793, 0.4074], ["Si", 0.8844, 0.63, 0.396], ["Si", 0.9997, 0.249, 0.3544], ["Si", 0.2487, 0.9986, 0.3562], ["Si", 0.0102, 0.7584, 0.3547], ["Si", 0.2542, 0.5054, 0.3512], ["Si", 0.5018, 0.2506, 0.3518], ["Si", 0.7462, 0.9968, 0.3565], ["Si", 0.5026, 0.7524, 0.3567], ["Si", 0.7532, 0.5032, 0.3536], ["Si", 0.125, 0.125, 0.3093], ["Si", 0.375, 0.375, 0.3093], ["Si", 0.125, 0.625, 0.3093], ["Si", 0.375, 0.875, 0.3093], ["Si", 0.625, 0.125, 0.3093], ["Si", 0.875, 0.375, 0.3093], ["Si", 0.625, 0.625, 0.3093], ["Si", 0.875, 0.875, 0.3093], ["Si", 0.0, 0.0, 0.2651], ["Si", 0.25, 0.25, 0.2651], ["Si", 0.0, 0.5, 0.2651], ["Si", 0.25, 0.75, 0.2651], ["Si", 0.5, 0.0, 0.2651], ["Si", 0.75, 0.25, 0.2651], ["Si", 0.5, 0.5, 0.2651], ["Si", 0.75, 0.75, 0.2651], ["Si", 0.125, 0.375, 0.2209], ["Si", 0.375, 0.125, 0.2209], ["Si", 0.125, 0.875, 0.2209], ["Si", 0.375, 0.625, 0.2209], ["Si", 0.625, 0.375, 0.2209], ["Si", 0.875, 0.125, 0.2209], ["Si", 0.625, 0.875, 0.2209], ["Si", 0.875, 0.625, 0.2209], ["Si", 0.0, 0.25, 0.1767], ["Si", 0.25, 0.0, 0.1767], ["Si", 0.0, 0.75, 0.1767], ["Si", 0.25, 0.5, 0.1767], ["Si", 0.5, 0.25, 0.1767], ["Si", 0.75, 0.0, 0.1767], ["Si", 0.5, 0.75, 0.1767], ["Si", 0.75, 0.5, 0.1767], ["Si", 0.125, 0.125, 0.1326], ["Si", 0.375, 0.375, 0.1326], ["Si", 0.125, 0.625, 0.1326], ["Si", 0.375, 0.875, 0.1326], ["Si", 0.625, 0.125, 0.1326], ["Si", 0.875, 0.375, 0.1326], ["Si", 0.625, 0.625, 0.1326], ["Si", 0.875, 0.875, 0.1326], ["Si", 0.9983, 0.0007, 0.0893], ["Si", 0.2515, 0.2485, 0.0893], ["Si", 0.998, 0.5009, 0.0864], ["Si", 0.2503, 0.7481, 0.0872], ["Si", 0.4973, 0.0007, 0.0865], ["Si", 0.7468, 0.2534, 0.0877], ["Si", 0.4993, 0.4996, 0.0875], ["Si", 0.7481, 0.7495, 0.086], ["Si", 0.1308, 0.3746, 0.0451], ["Si", 0.3664, 0.122, 0.0422], ["Si", 0.1203, 0.8727, 0.0451], ["Si", 0.3721, 0.6204, 0.0416], ["Si", 0.6202, 0.3729, 0.0413], ["Si", 0.8738, 0.1289, 0.0456], ["Si", 0.6218, 0.8791, 0.0405], ["Si", 0.8683, 0.6183, 0.0393], ["Si", 0.0196, 0.235, 0.0032], ["Si", 0.2143, 0.0177, 0.0], ["Si", 0.9751, 0.7721, 0.001], ["Si", 0.2695, 0.4717, 0.9971], ["Si", 0.4785, 0.2594, 0.9985], ["Si", 0.7732, 0.9886, 0.9995], ["Si", 0.5126, 0.7312, 0.9989], ["Si", 0.7175, 0.5141, 0.9936], ["O", 0.628, 0.9294, 0.833], ["O", 0.8754, 0.8813, 0.9909], ["O", 0.4856, 0.2125, 0.5813], ["O", 0.1298, 0.6269, 0.4578], ["Ta", 0.5303, 0.3825, 0.5964], ["O", 0.4711, 0.4849, 0.89], ["Ho", 0.4518, 0.635, 0.5322], ["Ho", 0.6013, 0.704, 0.6164], ["O", 0.4463, 0.7234, 0.858], ["O", 0.2687, 0.8847, 0.8334], ["O", 0.7034, 0.6726, 0.7681], ["O", 0.6304, 0.1378, 0.4571], ["O", 0.0009, 0.933, 0.8959], ["O", 0.9485, 0.7868, 0.8311], ["Ho", 0.1223, 0.3222, 0.7176], ["O", 0.1956, 0.2792, 0.896], ["Ho", 0.3333, 0.2495, 0.53], ["Ho", 0.3253, 0.857, 0.6463], ["O", 0.9071, 0.3283, 0.6668], ["O", 0.6917, 0.3268, 0.8058], ["O", 0.0092, 0.0483, 0.4976], ["O", 0.2018, 0.8607, 0.715], ["O", 0.2084, 0.1211, 0.8054], ["Ho", 0.3232, 0.8425, 0.9064], ["Ta", 0.6986, 0.5013, 0.7929], ["O", 0.8688, 0.5003, 0.7775], ["O", 0.7843, 0.1579, 0.8727], ["Ho", 0.3975, 0.3089, 0.9038], ["Ho", 0.5133, 0.6497, 0.7304], ["Ta", 0.1728, 0.2722, 0.8335], ["O", 0.1949, 0.2349, 0.4757], ["O", 0.387, 0.0384, 0.6842], ["O", 0.4093, 0.6707, 0.6035], ["Ho", 0.2641, 0.5447, 0.6375], ["O", 0.3819, 0.3641, 0.4582], ["O", 0.6726, 0.3122, 0.6289], ["Ho", 0.5128, 0.9753, 0.5649], ["O", 0.0935, 0.1254, 0.7147], ["O", 0.7935, 0.3036, 0.4826], ["Ho", 0.5873, 0.6466, 0.9037], ["Ta", 0.0041, 0.6855, 0.604], ["O", 0.2143, 0.3301, 0.6516], ["O", 0.8297, 0.2164, 0.7391], ["O", 0.7587, 0.1058, 0.6654], ["O", 0.2619, 0.9576, 0.9561], ["O", 0.1605, 0.7361, 0.6296], ["O", 0.0792, 0.5242, 0.5992], ["O", 0.2251, 0.6337, 0.7816], ["Ho", 0.8828, 0.2308, 0.8103], ["O", 0.6964, 0.5443, 0.851], ["O", 0.9879, 0.6086, 0.8816], ["O", 0.3748, 0.3657, 0.981], ["O", 0.8918, 0.3212, 0.5607], ["Ta", 0.7443, 0.2931, 0.6914], ["O", 0.9196, 0.0163, 0.7867], ["Ho", 0.8026, 0.8302, 0.5372], ["O", 0.5356, 0.8926, 0.6345], ["Ta", 0.1736, 0.6878, 0.727], ["Ta", 0.4506, 0.9028, 0.8196], ["O", 0.5439, 0.2275, 0.864], ["O", 0.8697, 0.8764, 0.4642], ["O", 0.7596, 0.6838, 0.4862], ["Ho", 0.0755, 0.9698, 0.8297], ["O", 0.0641, 0.3329, 0.7881], ["O", 0.754, 0.0469, 0.9511], ["O", 0.6231, 0.5163, 0.5726], ["Ho", 0.361, 0.5436, 0.8316], ["O", 0.577, 0.2152, 0.7108], ["O", 0.3907, 0.4285, 0.5577], ["O", 0.1689, 0.4734, 0.8484], ["O", 0.4506, 0.428, 0.6467], ["O", 0.5553, 0.5182, 0.4853], ["O", 0.2988, 0.971, 0.5876], ["O", 0.5888, 0.7881, 0.5493], ["O", 0.4435, 0.9723, 0.8823], ["O", 0.0042, 0.697, 0.7447], ["O", 0.2031, 0.5148, 0.9534], ["O", 0.4694, 0.8077, 0.7685], ["O", 0.5135, 0.4991, 0.781], ["Ho", 0.0254, 0.5789, 0.8121], ["O", 0.345, 0.3277, 0.8273], ["Ho", 0.8284, 0.6196, 0.7116], ["O", 0.1431, 0.5324, 0.6984], ["O", 0.9728, 0.4662, 0.4864], ["Ho", 0.9084, 0.0478, 0.7149], ["Ho", 0.7867, 0.4985, 0.5221], ["O", 0.7075, 0.4456, 0.7183], ["Ho", 0.7775, 0.8603, 0.7939], ["O", 0.7628, 0.7649, 0.9021], ["Ho", 0.0583, 0.4381, 0.9112], ["Ho", 0.9358, 0.1198, 0.9154], ["Ho", 0.7172, 0.357, 0.8839], ["Ho", 0.7961, 0.1577, 0.5968], ["O", 0.3241, 0.7345, 0.4916], ["O", 0.6179, 0.628, 0.9829], ["O", 0.0316, 0.1553, 0.854], ["Ho", 0.5992, 0.0057, 0.6924], ["O", 0.9839, 0.1105, 0.6081], ["O", 0.7365, 0.4676, 0.9439], ["O", 0.4474, 0.0492, 0.4993], ["O", 0.7171, 0.0041, 0.563], ["O", 0.5241, 0.2068, 0.9513], ["O", 0.6501, 0.6731, 0.6817], ["Ta", 0.9295, 0.7668, 0.8959], ["Ho", 0.4968, 0.2485, 0.7907], ["Ho", 0.3912, 0.2392, 0.6738], ["O", 0.9921, 0.8407, 0.5697], ["O", 0.1054, 0.118, 0.9852], ["Ho", 0.2629, 0.0456, 0.741], ["O", 0.4434, 0.0517, 0.7857], ["O", 0.0145, 0.732, 0.9519], ["Ho", 0.0447, 0.3169, 0.6102], ["O", 0.8514, 0.6468, 0.5671], ["O", 0.3128, 0.2577, 0.735], ["O", 0.4657, 0.7655, 0.9498], ["O", 0.151, 0.2241, 0.5564], ["O", 0.7462, 0.9225, 0.729], ["Ho", 0.6153, 0.0642, 0.8959], ["O", 0.9105, 0.6958, 0.6529], ["Ho", 0.1076, 0.0132, 0.5669], ["O", 0.9081, 0.3706, 0.8655], ["O", 0.9689, 0.2896, 0.9568], ["O", 0.3408, 0.67, 0.6925], ["Ho", 0.9978, 0.2644, 0.503]]}, "definitions": "The barrier for holes is the channel's valence edge less the insulator's, and that for electrons is the insulator's conduction edge less the channel's. By our own rule, the glass's valence edge passes over one filled level for every 20 anions, which in oxides usually puts it 0.2 to 0.7 eV under the highest, and with nitrogen can put it further. Its conduction edge passes over up to as many empty levels that are spread over fewer than ten atoms.", "run_times": ["r²SCAN and HSE06 on the channel's crystal in our DFT code (8 atoms): 26 s on 16 vCPUs (Intel Xeon).", "melt, quench and vibrations of the glass with PET-MAD, 6 runs (97 atoms): 1,754 to 2,064 s each on 4 vCPUs (AMD EPYC).", "r²SCAN relaxation of the glass in our DFT code, 6 runs (97 atoms): 87 to 272 s each on 16 vCPUs (AMD EPYC).", "levels of the glass in our DFT code, once with HSE06 and twice with dielectric-dependent PBE0, 6 runs (97 atoms): 202 to 281 s each on 16 vCPUs (AMD EPYC).", "melt and quench of the insulator on the channel with PET-MAD, 10 runs (212 atoms): 941 to 1,271 s each on 16 vCPUs (AMD EPYC).", "r²SCAN relaxation of the stack in our DFT code, 10 runs (212 atoms): 132 to 377 s each on 16 vCPUs (AMD EPYC, Intel Xeon)."]}